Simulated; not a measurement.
{"formula": "CsNpTaO6", "space_group": "Imma", "property": "electric field gradients and quadrupole couplings", "method": {"name": "r²SCAN+U (U = 1 eV on Np)", "program": "dft", "known_error": "In our tests on 74 crystals, none a known magnet or with a U, 83 quadrupole couplings lay typically 10% from the measured ones, but small ones can be far off, and in four salts with nearly degenerate d orbitals Fe's Mössbauer splittings were mostly 1.6 to 3 times too large."}, "notes": ["The gradients are for atoms at rest. Vzz is the tensor's principal value of largest size. A coupling is the size of eQVzz/h, for the isotope's tabulated quadrupole moment Q (Stone, IAEA, INDC(NDS)-0833, 2021). A site's number counts its element's sites in the structure's order.", "Spin–orbit coupling is left out, which can move the gradients at and beside Np and Ta. In our tests it moved some heavy elements' by next to nothing, and Bi's in Bi₂Se₃ by over half.", "The gradients are those of the magnetic state, whose order, uneven filling of the orbitals or slight distortion can give a site a gradient or an asymmetry that the structure's symmetry forbids. Where it makes a site's atoms differ, the largest is given. An NQR line leaves out the hyperfine field of that order, which would split it.", "The remaining notes are on the crystal's structure and ground state.", "The ground state's moments on neptunium are the spins alone, without the orbital moments that spin–orbit coupling brings. The real moments on neptunium, and their order, may be quite different, or they may vanish.", "With spin–orbit coupling a gap in r²SCAN+U is usually too narrow, so it needn't be nearer the real one than the gap without.", "r²SCAN+U can choose the wrong magnetic order, or give one to a crystal that really has none."], "caution": "The crystal's structure or ground state is in some doubt; see the notes after the results.", "structure": {"cell": {"a": 7.435, "b": 7.787, "c": 10.706}, "sites": [["Cs", "4e", 0, 0.25, 0.6157], ["Np", "4a", 0, 0, 0], ["Ta", "4c", 0.25, 0.25, 0.25], ["O", "4e", 0, 0.25, 0.3059], ["O", "4e", 0, 0.25, 0.9265], ["O", "16j", 0.1942, 0.0674, 0.1253]], "relaxed_in": "r²SCAN+U (U = 1 eV on Np)", "starting_structure": "a calculated one from the Alexandria database"}, "values": {"sites": {"Cs": {"Vzz_1e21_V_per_m2": -0.8, "asymmetry": 0.49, "isotope": "133Cs", "quadrupole_coupling_size_MHz": 0.066, "highest_NQR_line_MHz": 0.014}, "Np": {"Vzz_1e21_V_per_m2": null}, "Ta": {"Vzz_1e21_V_per_m2": -20.9, "asymmetry": 0.07, "isotope": "181Ta", "quadrupole_coupling_size_MHz": 1600, "highest_NQR_line_MHz": 343}, "O1": {"Vzz_1e21_V_per_m2": 0.44, "asymmetry": 0.26, "Vzz_axis": "along a", "isotope": "17O", "quadrupole_coupling_size_MHz": 0.271, "highest_NQR_line_MHz": 0.08}, "O2": {"Vzz_1e21_V_per_m2": 3.5, "asymmetry": 0.27, "Vzz_axis": "along b", "isotope": "17O", "quadrupole_coupling_size_MHz": 2.17, "highest_NQR_line_MHz": 0.641}, "O3": {"Vzz_1e21_V_per_m2": 3.38, "asymmetry": 0.32, "Vzz_axis": "towards a neighbouring Np", "isotope": "17O", "quadrupole_coupling_size_MHz": 2.09, "highest_NQR_line_MHz": 0.616}}}, "ground_state": {"method": "r²SCAN+U", "program": "dft", "energy_above_hull_meV_per_atom": 0, "magnetic_order": "antiferromagnetic"}, "notes_on_the_results": {"notes": ["In 10²¹ V/m², Vzz comes out as +6.57 (asymmetry 0.21) at Np. That isn't given as a value, since the f shell may be partly filled, and this calculation can't be relied on for which of its orbitals are filled.", "By Löwdin's projections, O1's p orbital along the axis of Vzz holds 1.63 electrons, and the two across it 1.66 each on average; O2's p orbital along the axis of Vzz holds 1.47 electrons, and the two across it 1.62 each on average; O3's p orbital along the axis of Vzz holds 1.52 electrons, and the two across it 1.64 each on average. These counts move charge from anions to cations, so they compare only between sites with like neighbours, and to about 0.03 electron. In our tests an imbalance of under 0.2 electron followed the gradient poorly.", "The remaining notes are on the crystal's structure and ground state.", "The electrons with a U may settle in several states, and this is the lowest that a search found in this cell.", "The ground state's band edges weren't searched for again with spin–orbit coupling, so its gap with that may be too wide."]}, "run_times": {"this_property": ["r²SCAN+U single point with electric field gradients (36 atoms, 64 k-points, spin-polarised): 60 s on 16 vCPUs (Intel Xeon).", "r²SCAN+U single point (36 atoms, 64 k-points, spin-polarised): 69 s on 16 vCPUs (Intel Xeon).", "Together these used 34 vCPU-minutes."]}}